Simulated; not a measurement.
{"formula": "Sr2Mg2Cu", "space_group": "C2/c", "property": "optical response and colour of a metal", "method": {"name": "r²SCAN", "program": "dft", "known_error": "In our tests on 21 metals, its reflectance near 633 nm missed the measured one by 4 percentage points in the median, but by 19 to 28 in copper, TiN and AuAl₂, and in an earlier test by 38 in VN."}, "notes": ["The spectrum is that of independent particles, without local fields or spin–orbit coupling. The free electrons' damping isn't calculated, but taken as 0.1 eV. The transitions between bands are smeared by 0.1 eV, and their lifetimes, which would smooth peaks and dips, are left out.", "A reflectance is a flat surface's at normal incidence, and the colour is that of its mirror reflection in daylight. They and ε are means over polarisations. The film is free-standing and has that mean ε, and the sunlight is AM1.5G. The sphere is far smaller than the wavelength, and a value for a range is a mean over photon energy.", "r²SCAN puts the filled d bands of Cu too high, so any transitions from them begin too low, in a true metal by some tenths of an eV.", "The lowest plasmon is taken as the first energy at which ε₁ rises through zero with an ε₂ under 2, or under 5 if that zero is sharp. The strongest peak of energy loss can lie far higher. Over 8 eV ε₁ often grazes zero, so the plasmon can be many eV wide, and another zero could have counted. Its energy hasn't been tested against measurement."], "values": {"unscreened_plasma_energy_of_free_electrons_eV": 3.37, "least_unscreened_plasma_energy_over_polarisations_eV": 2.73, "polarisation_of_plasmon_and_onset": "in the direction in which the crystal conducts best", "lowest_plasmon_eV": 9.18, "interband_onset_eV": null, "reflectance_percent": {"450 nm": 60, "550 nm": 69, "633 nm": 70, "650 nm": 71}, "permittivity_at_633_nm": {"ε1": -11, "ε2": 9.6}, "interband_ε2": {"0.5 eV": 84, "0.75 eV": 51, "1 eV": 32, "1.25 eV": 24, "1.5 eV": 15, "2 eV": 9.1, "3 eV": 4.6, "5 eV": 2.1}, "plasmonic_quality_−ε1/ε2_at_633_nm": 1.1, "colour_CIELAB": {"L*": 86, "a*": -1, "b*": 6, "C*": 6}, "sunlight_absorbed_by_an_opaque_piece_percent": 29, "daylight_through_a_10_nm_film_percent": 43, "width_of_hyperbolic_range_eV": 0.0, "absorption_of_a_small_sphere_in_water_um2_per_um3": {"400 to 700 nm": 37, "700 to 1350 nm": 4.8}, "mean_interband_ε2_from_800_to_2500_nm": 37}, "structure": {"cell": {"a": 12.15, "b": 6.908, "c": 7.659, "beta": 108.24}, "sites": [["Sr", "8f", 0.156, 0.085, 0.1363], ["Mg", "8f", 0.0941, 0.3982, 0.4622], ["Cu", "4e", 0, 0.7072, 0.25]], "relaxed_in": "r²SCAN", "starting_structure": "a calculated one from the Alexandria database"}, "ground_state": {"method": "r²SCAN", "program": "dft", "energy_above_hull_meV_per_atom": 102, "magnetic_order": "none"}, "notes_on_the_results": {"notes": ["The free electrons' plasma energy is 3.37 eV (4.0 at 17° from c, 3.2 along b and 2.7 at 35° from a). The plasmon is given for light polarised in the direction in which the crystal conducts best. With the transitions between bands, the lowest plasmon lies at 9.18 eV, where that polarisation's ε₁ rises through zero and ε₂, with the free electrons' part, is 0.56.", "For light polarised in the direction in which the crystal conducts best, the ε₂ of the transitions between bands is already over 1 at 0.3 eV, the lowest energy that is looked at, so no onset is given. A clear window, in which it stays under 1 just above the plasmon, is looked for only where the plasmon lies under 5 eV.", "At 633 nm, depending on the polarisation, the reflectance runs from 68 to 73%, a contrast of 5 points.", "Between 0.5 and 5 eV, a small sphere of it in water absorbs with its most prominent peak at 4.28 eV, where its cross-section for each volume is 148 μm² per μm³ and ε is −2.5 + 1.9i for the polarisation that absorbs most. The sphere's plasmon needs ε₁ near −3.5 and a small ε₂."]}, "run_times": {"this_property": ["r²SCAN single point with independent-particle optics (10 atoms, 200 k-points, 100-point k-mesh for the optics, 163 bands, k·p interpolation between the k-points): 31 s on 16 vCPUs (AMD EPYC)."]}}